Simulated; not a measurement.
{"formula": "Ti6VBi2", "space_group": "P-62m", "property": "magnetic ground state among collinear orders", "method": {"name": "r²SCAN", "program": "dft", "known_error": "On metals with no moment on V to Ni or in an f shell in our tests, it told rightly whether a magnet has a net moment or is an antiferromagnet in 4 of 7, gave moments to 7 of 18 that have no magnetic order, and made weak magnets' moments several times too large. Its competing phases and elements may have used any of our builds. Put on one zero, their energies agreed within 0.13 meV per atom in nine of ten, but about one magnetic run in fifty ended in another state."}, "notes": ["The moments are spins alone, and a site's is that within a sphere whose radius is about 0.4 of its atom's shortest bond.", "A label such as Ti2 counts that element's sites, in the structure's order.", "The values with spin–orbit coupling rest on a further run, with no atom moved and the spins started along c. All the others leave it out."], "caution": "Some of these results are doubtful; see the notes after them.", "values": {"magnetic_order": "antiferromagnetic", "kind_of_order_is_decided_in_this_method": true, "net_moment_μB_per_formula_unit": 0.0, "site_moments_μB": {"Ti2": [0.47, -0.47]}, "with_spin_orbit": {"sizes_of_spin_moments_μB": {"Ti": {"from": 0.0, "to": 0.48}}}, "without_it_on_the_same_k_points": {"sizes_of_spin_moments_μB": {"Ti": {"from": 0.0, "to": 0.48}}}, "list_of_orders": [{"order": "the ground state's order (spins opposed in all of the Ti2–Ti2 pairs at 3.53 Å)", "energy_meV_per_magnetic_atom": -6.8}, {"order": "spins opposed in all of the Ti1–Ti2 pairs at 2.99 Å and none of the Ti2–Ti2 pairs at 3.53 Å", "energy_meV_per_magnetic_atom": -6.7}, {"order": "no moments", "energy_meV_per_magnetic_atom": 0}]}, "structure": {"cell": {"a": 7.461, "c": 3.526}, "sites": [["Ti", "3f", 0.3721, 0, 0], ["Ti", "3g", 0.7611, 0, 0.5], ["V", "1a", 0, 0, 0], ["Bi", "2d", "1/3", "2/3", 0.5]], "relaxed_in": "r²SCAN", "starting_structure": "a calculated one from the Open Quantum Materials Database"}, "ground_state": {"method": "r²SCAN", "program": "dft", "energy_above_hull_meV_per_atom": 54}, "notes_on_the_results": {"notes": ["By their coarse meshes of k-points, the list's energies can be several meV off.", "Spins are parallel out to 3.09 Å, and opposed in all of the Ti2–Ti2 pairs at 3.53 Å and in all at 4.69 Å. The spins form alternating (001) layers, 3.5 Å apart. DFT often gives a metal weak moments that the real one lacks, so this one's may not be real.", "This is the lowest state found from 25 collinear starts. The list's distances and energies, per magnetic atom, are from rougher runs with fewer k-points, on the structure relaxed from parallel spins. With the two compared states relaxed and with the full k-points, this state lies 8.8 meV per magnetic atom below the state without moments. The atoms that count as magnetic here are half of the Ti."]}}